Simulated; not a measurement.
{"formula": "Pd5Pt5Cu2", "space_group": "C2/m", "property": "plasma frequency and Fermi velocity", "method": {"name": "r²SCAN", "program": "Our DFT code and BoltzTraP2 26.3.1", "known_error": "In our tests on 28 metals, its plasma frequencies missed the measured ones by 13% in the median and were mostly too high, most of all in the magnets Fe and FeSn, at 1.7 and 2.6 times the measured."}, "notes": ["BoltzTraP2 interpolated the bands from 15062 irreducible k-points. The sums over the Fermi surface are at 300 K, without spin–orbit coupling. The plasma frequency is Drude's, unscreened. All electrons are taken to have one mean free path λ, which isn't calculated. Correlations that make electrons heavier are left out."], "values": {"plasma_frequency_eV": 4.64, "rms_fermi_velocity_1e5_m_per_s": 3.18, "resistivity_times_mean_free_path_1e-16_ohm_m2": 8.7, "lowest_plasma_frequency_eV": 3.87, "highest_plasma_frequency_eV": 4.99, "resistivity_times_mean_free_path_along_best_axis_1e-16_ohm_m2": 7.79, "resistivity_times_mean_free_path_along_worst_axis_1e-16_ohm_m2": 11.3}, "structure": {"cell": {"a": 11.662, "b": 3.867, "c": 8.657, "beta": 116.63}, "sites": [["Pd", "2a", 0, 0, 0], ["Pd", "4i", 0.0789, 0, 0.7498], ["Pd", "4i", 0.1683, 0, 0.501], ["Pt", "2d", 0, 0.5, 0.5], ["Pt", "4i", 0.2458, 0, 0.249], ["Pt", "4i", 0.3349, 0, 0.9988], ["Cu", "4i", 0.4168, 0, 0.75]], "relaxed_in": "r²SCAN", "starting_structure": "a calculated one from the Alexandria database"}, "ground_state": {"method": "r²SCAN", "program": "our DFT code", "energy_above_hull_meV_per_atom": 22, "magnetic_order": "none"}, "repeats": [{"of": "a sum over the Fermi surface", "report": ["Fermi surface at 300 K, on the structure that our DFT code relaxed, by BoltzTraP2 on VASP's bands in r²SCAN without spin–orbit coupling. The figures below are only a guide, and don't count as a repeat, whether they agree or not.", "The plasma frequency is 4.91 eV along b, 4.86 at 5° from a and 3.82 at 5° from the normal to the ab plane, with a root mean square of 4.56. The root-mean-square velocity is 3.12 × 10⁵ m/s. On its own k-mesh and at 300 K, this sum has 1.19 states per eV and atom at the Fermi level.", "With one mean free path for all electrons, the resistivity times that path is 7.88 × 10⁻¹⁶ Ω m² along b, 7.91 at 12° from a and 11.5 at 12° from the normal to the ab plane, with a harmonic mean of 8.81.", "Each run chooses its own uniform k-mesh, which here has 26,979 points, so part of any difference from another run may be the mesh's.", "VASP's plasma frequency is 3.82, 4.86 and 4.91 eV in its principal directions. These figures aren't quite converged: between the two densest k-meshes that this tool runs, the lowest, the middle and the highest plasma frequency differ by 0.15, 0.18 and 0.19 eV, and their root mean square by 4%. These figures fail this tool's usual check of the slopes at some points, where the interpolated ones are about 8% too shallow."], "run_times": {"this_calculation": ["BoltzTraP2, band interpolation and Boltzmann transport, 4 runs (12 atoms, 12 bands): from 7 s (124 irreducible k-points) to 31 s (2,378 irreducible k-points) on 4 vCPUs (Intel Xeon), summing to 58 s.", "BoltzTraP2, band interpolation and Boltzmann transport (12 atoms, 12 bands, 6,860 irreducible k-points): 2.4 min on 32 vCPUs (AMD EPYC)."]}}], "notes_on_the_results": {"notes": ["The plasma frequency is 4.99 eV along b, 4.95 at 6° from a and 3.87 at 6° from the normal to the ab plane, with a root mean square of 4.64. On their own k-mesh, these sums have 1.18 states per eV and atom at the Fermi level.", "The resistivity times λ is 7.79 × 10⁻¹⁶ Ω m² at 13° from the normal to the bc plane, 7.81 along b and 11.3 at 13° from c, with a harmonic mean of 8.70.", "The remaining notes are on the crystal's structure and ground state.", "Another structure of this formula, one from Alexandria in space group C2/m too but with its atoms arranged differently, lies 6 meV per atom below the crystal."]}, "run_times": {"this_property": ["Our DFT code, r²SCAN single point with band energies, 42 runs (12 atoms, 240 k-points): from 9 s (bands at 124 k-points) to 76 s (bands at 762 k-points) on 16 vCPUs, summing to 25 min.", "BoltzTraP2, band interpolation and Boltzmann transport, 4 runs (12 atoms, 12 bands): from 8 s (124 irreducible k-points) to 37 s (2,378 irreducible k-points) on 4 vCPUs (AMD EPYC), summing to 64 s.", "BoltzTraP2, band interpolation and Boltzmann transport, 2 runs (12 atoms, 12 bands): 2.0 min (6,860 irreducible k-points) and 15 min (15,062 irreducible k-points) on 32 vCPUs.", "Together these used 16 vCPU-hours."]}}